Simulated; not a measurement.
{"step": "Ru(cyclo[CH2CHCHCHCHCH])* → Ru* + cyclo[CH2CHCHCHCHCH]*", "covered_by": "CO*, 4 in the cell, or 3.9 a nm²", "face": "Ru(0001)", "about": "Part of a network of reactions for the thermal atomic layer deposition of Ru on itself. The slab was cut from the crystal at rev-vdW-DF2's lattice (a = 2.711, c = 4.276 Å), and is 6.4 Å thick, with its lowest 50% of atoms held. In rev-vdW-DF2's tests of this slab with Cl, CO and an adatom, a finer k-mesh than the energies' moved an energy of adsorption by up to 0.01 eV (0.5%), a wider cell (where the site was the same) by 0.01 eV (0.6%), and more held layers by 0.07 eV (3.3%), where the percentages are of those energies' mean size.", "method": "Plane-wave PAW DFT in our DFT code. rev-vdW-DF2 made the structures and vibrations, from starts that learned potentials proposed, and r²SCAN+rVV10, optB88-vdW and RPBE are single points on those structures. optB88-vdW is close kin to rev-vdW-DF2, so their agreement shows little. RPBE has no dispersion, so it binds large fragments too weakly, to the slab and to each other. A star marks what is adsorbed. Energies are electronic, with no zero-point energy unless they say so. PET-MAD ran with D3 dispersion. The slab is Ru64, with its lowest 32 atoms held, in a cell of 1.02 nm² by 25 Å, with a dipole correction. Its k-mesh is 2×2 shifted for structures and 3×3 shifted for energies, which are extrapolated from a Gaussian smearing of 0.2 eV. Each energy had a search for lower electronic states. rev-vdW-DF2's also tested for a magnet, and the other methods have spin only where it found one. In a bond or a structure the slab's atoms are marked (s) and the layer's (l), and z is from the slab's highest atom under the layer alone. Atoms count as bonded within 1.22 times the sum of their covalent radii plus 0.1 Å, and hollows of different stacking aren't told apart. Wavenumbers are with the slab held still, so by the reduced mass the stretch of a bond to one of its atoms is too low, by up to about half where that atom is much the lighter. The layer is held still too, so the stretch of a heavy atom's bond to one of its light atoms can be several times too low. The layer's copies are spectators, and whatever the equation names is added to them. Every structure has that same count, which stay whole on the slab but are arranged anew, and its energy is taken against the layer alone, as its own search arranged it, which needn't be the lowest way. What is added can squeeze the spectators into the rest of a small cell, which can cost more than on a wide face at this coverage. Only a metal atom that is added, bare or in a complex, may bond to spectators, and not if one of its ligands is their like. Any other bond to one counts as another species, and so as another step. Whether such a layer would form, or last at a process's temperature, isn't tested here. Each reactant and product is at its lowest found, in a cell of its own with the whole layer.", "the_layer_alone_in_rev-vdW-DF2": {"copies_by_their_bonds": {"C to 1 Ru": 4}}, "search": "The learned potential PET-MAD began 64 scans, tried tops in 96 further arrangements of the spectators, and refined the lowest. DFT tried 3 of its lowest paths, and a lower one may exist. Moves between sites, of the spectators too, are taken to be faster than the step.", "known_errors": ["Against 15 barriers of small molecules on Ru, Rh, Ir and NiAl, derived from measurements (three are those of functionals that match molecular beams, one of them RPBE), the mean absolute error was 0.41 eV (46% of the mean size) in rev-vdW-DF2, 0.50 (55%) in r²SCAN+rVV10, 0.35 (39%) in optB88-vdW and 0.16 (18%) in RPBE. On average rev-vdW-DF2 put the 7 from the gas 0.56 eV (77%) too low, the 5 splittings on the surface 0.29 eV (31%) too low and the 3 recombinations 0.28 eV (22%) too high. In rev-vdW-DF2, 29 differences between them of over 0.2 eV (0.87 on average) were 58% off, and 86% had the right sign. So rev-vdW-DF2 missed our pass mark (0.2 eV and 25%, with differences under 50% off and 85% right in sign). RPBE met it. Trends between faces are barely tested. No measured case had a halogen, a precursor or a large ligand, or was on Mo or a silicide.", "In all 26 whole reactions that were checked against tabulated enthalpies (of metal halides, carbonyls and RuO₄), all four methods put the way from the gaseous precursor to the film too far uphill, by a mean 1.6 to 1.9 eV a molecule (47% to 57% of the mean size). Their spread doesn't show this error, and how it's shared among the steps is unknown.", "That check is of clean faces. Among spectators only two values were checked, water's binding among O on Ru and CO's barrier to burning among O on Rh (with 0.44 of a layer, against the measured 0.5), and the mean absolute error was 0.18 eV (20% of the mean size) in rev-vdW-DF2, 0.33 (37%) in r²SCAN+rVV10, 0.18 (21%) in optB88-vdW and 0.27 (30%) in RPBE. These are too few for a pass.", "A lower arrangement may exist. A fragment that is no step's reactant has seldom had such a start.", "Of 161 random states and tops on covered faces, a search twice as long from another seed found one lower by over 0.1 eV for 29 (18%), by 1.12 eV at most, and only a higher one for 25. It found one for 1 of the 2 that had none.", "In 14 random cases with no spin in the narrower cells, VASP's r²SCAN+rVV10 gave the saddles' heights over their two ends within 0.008 eV of this program's on average (1.0% of their mean size), and 0.04 eV at worst."], "outcome": "The top is a saddle that was converged on DFT's forces, with a negative curvature along its mode. DFT relaxations from its two sides gave the structures before and after it. Those could stop at 0.05 eV/Å, so either may be a shelf and no true minimum. It's the highest point of a path of several stages, not all of which DFT followed.", "top_above_the_reactants_eV": {"covered": {"rev-vdW-DF2": 0.8, "r²SCAN+rVV10": 0.85, "optB88-vdW": 0.94, "RPBE": 1.67, "range": "0.87 eV, 82% of their mean size (0.14 eV without RPBE)"}}, "top_above_the_products_eV": {"covered": {"rev-vdW-DF2": 1.26, "r²SCAN+rVV10": 1.32, "optB88-vdW": 1.26, "RPBE": 1.29, "range": "0.06 eV, 5% of their mean size (0.06 eV without RPBE)"}}, "reaction_energy_eV": {"covered": {"rev-vdW-DF2": -0.46, "r²SCAN+rVV10": -0.47, "optB88-vdW": -0.31, "RPBE": 0.38, "range": "0.85 eV, 210% of their mean size (0.16 eV without RPBE)", "signs": "differ, but only by RPBE's"}, "clean": {"rev-vdW-DF2": -0.49, "r²SCAN+rVV10": -0.51, "optB88-vdW": -0.45, "RPBE": -0.35}}, "rates": {"about": "By transition-state theory, at kT/h over the highest in free energy of the top and the two sides, with no tunnelling, diffusion or count of equivalent paths. Where two fragments meet, a constant is per site, and is to be multiplied by both coverages. The adsorbate's atoms vibrate harmonically on a rigid slab, with imaginary modes and those under 50 cm⁻¹ raised to that, which understates the entropy of what is loosely bound. They leave out the layer's own vibrations and the entropy of its arrangements.", "°C": [200, 300, 400], "forward": {"rev-vdW-DF2_zero_point_change_to_the_top_eV": -0.11, "rev-vdW-DF2_prefactor_over_the_top_at_300_°C_per_s": "3.1e+11", "log10_rate_constant_per_s": {"rev-vdW-DF2": [4.1, 5.4, 6.3], "r²SCAN+rVV10": [3.6, 5.0, 6.0], "optB88-vdW": [2.7, 4.2, 5.3], "RPBE": [-5.1, -2.2, -0.1], "range": [9.2, 7.6, 6.4], "range_without_RPBE": [1.4, 1.2, 1.0]}}, "backward": {"rev-vdW-DF2_zero_point_change_to_the_top_eV": -0.04, "rev-vdW-DF2_prefactor_over_the_top_at_300_°C_per_s": "2.7e+12", "log10_rate_constant_per_s": {"rev-vdW-DF2": [-0.6, 1.7, 3.3], "r²SCAN+rVV10": [-1.2, 1.2, 2.9], "optB88-vdW": [-0.5, 1.7, 3.3], "RPBE": [-0.9, 1.5, 3.1], "range": [0.7, 0.5, 0.4], "range_without_RPBE": [0.7, 0.5, 0.4]}}}, "in_rev-vdW-DF2": {"apart": {"Ru(cyclo[CH2CHCHCHCHCH])*": "Ru to 3 Ru", "Ru*": "Ru to 3 Ru", "cyclo[CH2CHCHCHCHCH]*": "C to 1 Ru (×5)"}, "along_the_path": {"before": {"eV_against_the_top_on_the_structures_mesh": -0.03, "parting_Ru1–C2_Å": 2.09, "bonded": "Ru to 4 Ru; C to 1 Ru (×4)"}, "top": {"eV_against_the_top_on_the_structures_mesh": 0.0, "parting_Ru1–C2_Å": 2.19, "bonded": "Ru to 4 Ru; C to 1 Ru (×5)"}, "after": {"eV_against_the_top_on_the_structures_mesh": -0.55, "parting_Ru1–C2_Å": 3.62, "bonded": "Ru to 3 Ru; C to 1 Ru (×5)"}}, "at_the_top": {"bonds_to_the_slab_Å": {"Ru1–Ru(s)": [2.35, 2.36, 2.81, 2.97], "C2–Ru(s)": [2.44], "C4–Ru(s)": [2.25], "C6–Ru(s)": [2.25], "C11–Ru(s)": [2.17], "C13–Ru(s)": [2.28]}, "own_bonds_Å": {"Ru1–C2": 2.19, "C2–H3": 1.15, "C2–C4": 1.48, "C4–C6": 1.43, "C6–C8": 1.51, "C8–C11": 1.52, "C2–C13": 1.45, "C11–C13": 1.47}, "bader_charge_e": -0.24, "bader_charges_e": {"Ru1": 0.12, "C2": -0.17, "C4": -0.11, "C6": -0.12, "C8": 0.05, "C11": -0.13, "C13": -0.11}, "work_function_eV": {"the_layer_alone": 5.94, "with_it": 5.1}, "wavenumbers_cm-1": "52i 73 99 113 169 195 228 261 320 347 447 489 522 560 765 776 811 831 835 886 910 945 953 998 1025 1097 1118 1126 1240 1255 1315 1333 1350 1381 1412 2408 2818 2831 3013 3023 3027 3041", "to_the_nearest_spectators_Å": ["H12–O(l) 2.42", "H7–O(l) 2.75", "H7–C(l) 3.09"]}}, "notes": ["Ru(cyclo[CH2CHCHCHCHCH])* is bound differently on the clean face (Ru to 3 Ru; C to 1 Ru (×2); C to 3 Ru), so the two faces' values are of unlike states.", "The clean face's top is no saddle."], "run_times": ["a search for a fragment's layers with the learned potential PET-MAD (104 atoms): 2,716 s on 16 vCPUs (AMD EPYC).", "anneals by molecular dynamics, and relaxations with a learned potential, and not DFT (72 atoms): 202 s on one shared H100.", "relaxations with a learned potential, and not DFT (72 atoms): 1 s on one shared H100.", "rev-vdW-DF2 relaxation of a slab in our DFT code, 4 runs (72 atoms): 74 to 137 s each on 16 vCPUs (AMD EPYC).", "rev-vdW-DF2 single point on a slab in our DFT code, with a search for lower electronic states, 4 runs (72 to 86 atoms): 30 to 412 s each on 16 vCPUs (AMD EPYC, Intel Xeon).", "a search for a fragment's poses with the learned potential PET-MAD (78 atoms): 232 s on 16 vCPUs (AMD EPYC).", "a search for a step's saddles with the learned potential PET-MAD, 2 runs (78 to 86 atoms): 1,496 to 5,989 s each on 16 vCPUs (AMD EPYC).", "a search for a fragment's poses among spectators with the learned potential PET-MAD (86 atoms): 436 s on 16 vCPUs (AMD EPYC).", "rev-vdW-DF2 search for a saddle and its ends in our DFT code, with the learned potential PET-MAD choosing the steps (86 atoms): 1,566 s on 16 vCPUs (Intel Xeon).", "r²SCAN+rVV10 single point on a slab in our DFT code, with a search for lower electronic states, 2 runs (72 to 86 atoms): 270 to 470 s each on 16 vCPUs (Intel Xeon).", "optB88-vdW single point on a slab in our DFT code, with a search for lower electronic states, 2 runs (72 to 86 atoms): 66 to 111 s each on 16 vCPUs (AMD EPYC).", "RPBE single point on a slab in our DFT code, with a search for lower electronic states, 2 runs (72 to 86 atoms): 43 to 77 s each on 16 vCPUs (AMD EPYC, Intel Xeon).", "rev-vdW-DF2 force constants of an adsorbate by finite differences in our DFT code, 3 runs (86 atoms): 602 to 630 s each on 16 vCPUs (AMD EPYC, Intel Xeon)."]}